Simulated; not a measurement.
{"material": "amorphous Sr₀.₉Lu₀.₁O₁.₀₅ on 4H-SiC", "family": "amorphous insulators on GaN and silicon carbide", "design": {"channel": "4H-SiC", "host": "Sr", "guest": "Lu", "share": 0.1, "nitrogen": 0}, "what": "one periodic stack of amorphous Sr₀.₉Lu₀.₁O₁.₀₅ and 4H-SiC(0001), with two interfaces", "formula": "Lu4Sr40C120H24O58Si120", "method": "Quenched from the melt with the learned potential PET-MAD, and partly relaxed in r²SCAN with the channel's inner planes held. The barriers use this stack's line-up, HSE06 edges for the channel, and dielectric-dependent PBE0 edges for the vibrating glass. The channel is two mirrored halves, whose backs are capped with hydrogen and face each other across a gap.", "check_against_measurements": {"summary": "Barriers for holes were compared with 18 photoemission values from three groups, mostly of simple oxides on GaN. A change of insulator within one group's values was 0.63 eV off, against 1.03 eV for predicting no change, but among the metal oxides alone it was hardly better than predicting no change. Barriers for electrons failed the same check (1.6 eV off, no better than no change), and oxynitrides, the interface's own dipole and the other properties are unchecked.", "properties": {"barrier for holes": {"bar": "missed, with an error in a change of 0.63 eV, where 0.5 was allowed and predicting no change gives 1.03", "least_change_taken_as_resolved": "0.65 eV"}}, "failed": {"barrier for electrons": "an error in a change of 1.63 eV, against a bar of 0.50 and 1.60 for predicting no change"}}, "known_limit": "Against 12 measured cases on GaN and SiC, ten of this method's conduction edges were within about 0.8 eV, as often high as low. MgO's was about 3 eV too low, and that of an oxide of Al and Ti 1.5 eV too high. So a change in the barrier for electrons between insulators was no better than predicting none.", "caveats": ["By our own rule, a cell is partly crystallised if its cations' strongest Bragg peak is over half a perfect crystal's. Glassy ones have 0.15 to 0.4 of it, and some lie between.", "The hybrid's gaps of these glasses can miss those of real films by about 2 eV either way. Silica's is 9.9 eV against a measured 8.9 (Afanas'ev and Stesmans, 2000), and MgO's barriers on GaN are 2.3 eV for holes and 0.1 for electrons, against a measured 1.2 and 2.8 (Supardan and colleagues, 2019)."], "quench_ps": 13.8, "partly_crystallised": false, "strongest_bragg_peak_of_the_cations": 0.344, "barriers_ev": {"electrons": -0.603, "holes": 1.817}, "r2scan_gap_at_one_k_point_ev": 1.032, "largest_force_left_ev_angstrom": 0.098, "structure_from_learned_potential": {"lattice_angstrom": [[9.228, 5.328, 0.0], [-9.228, 5.328, 0.0], [0.0, 0.0, 52.089]], "sites_fractional": [["Si", 0.9993, 0.5038, 0.5277], ["Si", 0.1674, 0.8326, 0.5169], ["Si", 0.0128, 0.0081, 0.5259], ["Si", 0.1623, 0.3397, 0.5273], ["Si", 0.3399, 0.6765, 0.5276], ["Si", 0.3383, 0.1708, 0.5267], ["Si", 0.4918, 0.492, 0.5279], ["Si", 0.6688, 0.8312, 0.5278], ["Si", 0.5018, 0.0041, 0.5283], ["Si", 0.6762, 0.338, 0.5282], ["Si", 0.8315, 0.6716, 0.5273], ["Si", 0.8299, 0.1545, 0.5268], ["C", 0.1686, 0.6655, 0.5138], ["C", 0.3345, 0.0014, 0.5139], ["C", 0.1734, 0.1761, 0.5142], ["C", 0.3318, 0.5043, 0.515], ["C", 0.5056, 0.8395, 0.5149], ["C", 0.5052, 0.3334, 0.5148], ["C", 0.6618, 0.6626, 0.515], ["C", 0.8383, 0.9945, 0.5139], ["C", 0.6679, 0.1671, 0.515], ["C", 0.8365, 0.5068, 0.5147], ["C", 0.0009, 0.8355, 0.5135], ["C", 0.994, 0.3328, 0.5149], ["Si", 0.1669, 0.6649, 0.4771], ["Si", 0.335, 0.0015, 0.4771], ["Si", 0.1679, 0.1694, 0.478], ["Si", 0.3334, 0.5009, 0.4786], ["Si", 0.5019, 0.8346, 0.4785], ["Si", 0.5013, 0.3339, 0.4785], ["Si", 0.6649, 0.6652, 0.4786], ["Si", 0.8339, 0.999, 0.478], ["Si", 0.667, 0.1668, 0.4786], ["Si", 0.833, 0.5005, 0.4784], ["Si", 0.9986, 0.8335, 0.4769], ["Si", 0.9982, 0.3329, 0.4785], ["C", 0.1667, 0.5, 0.4658], ["C", 0.3333, 0.8333, 0.4658], ["C", 0.1667, 1.0, 0.4658], ["C", 0.3333, 0.3333, 0.4658], ["C", 0.5, 0.6667, 0.4658], ["C", 0.5, 0.1667, 0.4658], ["C", 0.6667, 0.5, 0.4658], ["C", 0.8333, 0.8333, 0.4658], ["C", 0.6667, 1.0, 0.4658], ["C", 0.8333, 0.3333, 0.4658], ["C", 0.0, 0.6667, 0.4658], ["C", 0.0, 0.1667, 0.4658], ["Si", 0.1667, 0.5, 0.4294], ["Si", 0.3333, 0.8333, 0.4294], ["Si", 0.1667, 1.0, 0.4294], ["Si", 0.3333, 0.3333, 0.4294], ["Si", 0.5, 0.6667, 0.4294], ["Si", 0.5, 0.1667, 0.4294], ["Si", 0.6667, 0.5, 0.4294], ["Si", 0.8333, 0.8333, 0.4294], ["Si", 0.6667, 1.0, 0.4294], ["Si", 0.8333, 0.3333, 0.4294], ["Si", 0.0, 0.6667, 0.4294], ["Si", 0.0, 0.1667, 0.4294], ["C", 0.1667, 0.6667, 0.4173], ["C", 0.3333, 0.0, 0.4173], ["C", 0.1667, 0.1667, 0.4173], ["C", 0.3333, 0.5, 0.4173], ["C", 0.5, 0.8333, 0.4173], ["C", 0.5, 0.3333, 0.4173], ["C", 0.6667, 0.6667, 0.4173], ["C", 0.8333, 0.0, 0.4173], ["C", 0.6667, 0.1667, 0.4173], ["C", 0.8333, 0.5, 0.4173], ["C", 0.0, 0.8333, 0.4173], ["C", 0.0, 0.3333, 0.4173], ["Si", 0.1667, 0.6667, 0.3811], ["Si", 0.3333, 0.0, 0.3811], ["Si", 0.1667, 0.1667, 0.3811], ["Si", 0.3333, 0.5, 0.3811], ["Si", 0.5, 0.8333, 0.3811], ["Si", 0.5, 0.3333, 0.3811], ["Si", 0.6667, 0.6667, 0.3811], ["Si", 0.8333, 0.0, 0.3811], ["Si", 0.6667, 0.1667, 0.3811], ["Si", 0.8333, 0.5, 0.3811], ["Si", 0.0, 0.8333, 0.3811], ["Si", 0.0, 0.3333, 0.3811], ["C", 1.0, 0.5, 0.3691], ["C", 0.1667, 0.8333, 0.3691], ["C", 0.0, 0.0, 0.3691], ["C", 0.1667, 0.3333, 0.3691], ["C", 0.3333, 0.6667, 0.3691], ["C", 0.3333, 0.1667, 0.3691], ["C", 0.5, 0.5, 0.3691], ["C", 0.6667, 0.8333, 0.3691], ["C", 0.5, 1.0, 0.3691], ["C", 0.6667, 0.3333, 0.3691], ["C", 0.8333, 0.6667, 0.3691], ["C", 0.8333, 0.1667, 0.3691], ["Si", 1.0, 0.5, 0.3328], ["Si", 0.1667, 0.8333, 0.3328], ["Si", 0.0, 0.0, 0.3328], ["Si", 0.1667, 0.3333, 0.3328], ["Si", 0.3333, 0.6667, 0.3328], ["Si", 0.3333, 0.1667, 0.3328], ["Si", 0.5, 0.5, 0.3328], ["Si", 0.6667, 0.8333, 0.3328], ["Si", 0.5, 1.0, 0.3328], ["Si", 0.6667, 0.3333, 0.3328], ["Si", 0.8333, 0.6667, 0.3328], ["Si", 0.8333, 0.1667, 0.3328], ["C", 0.1667, 0.6667, 0.3206], ["C", 0.3333, 0.0, 0.3206], ["C", 0.1667, 0.1667, 0.3206], ["C", 0.3333, 0.5, 0.3206], ["C", 0.5, 0.8333, 0.3206], ["C", 0.5, 0.3333, 0.3206], ["C", 0.6667, 0.6667, 0.3206], ["C", 0.8333, 0.0, 0.3206], ["C", 0.6667, 0.1667, 0.3206], ["C", 0.8333, 0.5, 0.3206], ["C", 0.0, 0.8333, 0.3206], ["C", 0.0, 0.3333, 0.3206], ["H", 0.1667, 0.6667, 0.3001], ["H", 0.3333, 0.0, 0.3001], ["H", 0.1667, 0.1667, 0.3001], ["H", 0.3333, 0.5, 0.3001], ["H", 0.5, 0.8333, 0.3001], ["H", 0.5, 0.3333, 0.3001], ["H", 0.6667, 0.6667, 0.3001], ["H", 0.8333, 0.0, 0.3001], ["H", 0.6667, 0.1667, 0.3001], ["H", 0.8333, 0.5, 0.3001], ["H", 0.0, 0.8333, 0.3001], ["H", 0.0, 0.3333, 0.3001], ["Si", 0.9978, 0.5121, 0.9992], ["Si", 0.1703, 0.8335, 0.0078], ["Si", 0.0082, 0.0019, 0.9986], ["Si", 0.1662, 0.3346, 0.9978], ["Si", 0.3368, 0.6665, 0.9986], ["Si", 0.3356, 0.1727, 0.9986], ["Si", 0.5024, 0.5032, 0.9983], ["Si", 0.6787, 0.8416, 0.9977], ["Si", 0.5, 0.9973, 0.9974], ["Si", 0.6647, 0.3385, 0.9989], ["Si", 0.8323, 0.6656, 0.0085], ["Si", 0.8348, 0.1747, 0.9979], ["C", 0.1705, 0.6678, 0.0129], ["C", 0.3353, 0.0029, 0.0115], ["C", 0.1685, 0.1689, 0.0116], ["C", 0.3346, 0.5005, 0.0113], ["C", 0.5052, 0.8347, 0.0107], ["C", 0.5003, 0.3368, 0.012], ["C", 0.6685, 0.6712, 0.0122], ["C", 0.8412, 0.0071, 0.0109], ["C", 0.6641, 0.1681, 0.0107], ["C", 0.8311, 0.4993, 0.0138], ["C", 0.0017, 0.833, 0.013], ["C", 0.0011, 0.3421, 0.0106], ["Si", 0.1678, 0.6656, 0.0491], ["Si", 0.3351, 0.0015, 0.0487], ["Si", 0.167, 0.1683, 0.0477], ["Si", 0.3334, 0.4993, 0.0475], ["Si", 0.5019, 0.8341, 0.0473], ["Si", 0.4993, 0.3338, 0.0478], ["Si", 0.6654, 0.6671, 0.0489], ["Si", 0.8348, 0.0025, 0.0473], ["Si", 0.666, 0.1663, 0.0473], ["Si", 0.8323, 0.498, 0.0495], ["Si", 0.0003, 0.8343, 0.05], ["Si", 0.0003, 0.3346, 0.0473], ["C", 0.1667, 0.5, 0.0603], ["C", 0.3333, 0.8333, 0.0603], ["C", 0.1667, 1.0, 0.0603], ["C", 0.3333, 0.3333, 0.0603], ["C", 0.5, 0.6667, 0.0603], ["C", 0.5, 0.1667, 0.0603], ["C", 0.6667, 0.5, 0.0603], ["C", 0.8333, 0.8333, 0.0603], ["C", 0.6667, 1.0, 0.0603], ["C", 0.8333, 0.3333, 0.0603], ["C", 0.0, 0.6667, 0.0603], ["C", 0.0, 0.1667, 0.0603], ["Si", 0.1667, 0.5, 0.0967], ["Si", 0.3333, 0.8333, 0.0967], ["Si", 0.1667, 1.0, 0.0967], ["Si", 0.3333, 0.3333, 0.0967], ["Si", 0.5, 0.6667, 0.0967], ["Si", 0.5, 0.1667, 0.0967], ["Si", 0.6667, 0.5, 0.0967], ["Si", 0.8333, 0.8333, 0.0967], ["Si", 0.6667, 1.0, 0.0967], ["Si", 0.8333, 0.3333, 0.0967], ["Si", 0.0, 0.6667, 0.0967], ["Si", 0.0, 0.1667, 0.0967], ["C", 0.1667, 0.6667, 0.1088], ["C", 0.3333, 0.0, 0.1088], ["C", 0.1667, 0.1667, 0.1088], ["C", 0.3333, 0.5, 0.1088], ["C", 0.5, 0.8333, 0.1088], ["C", 0.5, 0.3333, 0.1088], ["C", 0.6667, 0.6667, 0.1088], ["C", 0.8333, 0.0, 0.1088], ["C", 0.6667, 0.1667, 0.1088], ["C", 0.8333, 0.5, 0.1088], ["C", 0.0, 0.8333, 0.1088], ["C", 0.0, 0.3333, 0.1088], ["Si", 0.1667, 0.6667, 0.145], ["Si", 0.3333, 0.0, 0.145], ["Si", 0.1667, 0.1667, 0.145], ["Si", 0.3333, 0.5, 0.145], ["Si", 0.5, 0.8333, 0.145], ["Si", 0.5, 0.3333, 0.145], ["Si", 0.6667, 0.6667, 0.145], ["Si", 0.8333, 0.0, 0.145], ["Si", 0.6667, 0.1667, 0.145], ["Si", 0.8333, 0.5, 0.145], ["Si", 0.0, 0.8333, 0.145], ["Si", 0.0, 0.3333, 0.145], ["C", 1.0, 0.5, 0.157], ["C", 0.1667, 0.8333, 0.157], ["C", 0.0, 0.0, 0.157], ["C", 0.1667, 0.3333, 0.157], ["C", 0.3333, 0.6667, 0.157], ["C", 0.3333, 0.1667, 0.157], ["C", 0.5, 0.5, 0.157], ["C", 0.6667, 0.8333, 0.157], ["C", 0.5, 1.0, 0.157], ["C", 0.6667, 0.3333, 0.157], ["C", 0.8333, 0.6667, 0.157], ["C", 0.8333, 0.1667, 0.157], ["Si", 1.0, 0.5, 0.1934], ["Si", 0.1667, 0.8333, 0.1934], ["Si", 0.0, 0.0, 0.1934], ["Si", 0.1667, 0.3333, 0.1934], ["Si", 0.3333, 0.6667, 0.1934], ["Si", 0.3333, 0.1667, 0.1934], ["Si", 0.5, 0.5, 0.1934], ["Si", 0.6667, 0.8333, 0.1934], ["Si", 0.5, 1.0, 0.1934], ["Si", 0.6667, 0.3333, 0.1934], ["Si", 0.8333, 0.6667, 0.1934], ["Si", 0.8333, 0.1667, 0.1934], ["C", 0.1667, 0.6667, 0.2055], ["C", 0.3333, 0.0, 0.2055], ["C", 0.1667, 0.1667, 0.2055], ["C", 0.3333, 0.5, 0.2055], ["C", 0.5, 0.8333, 0.2055], ["C", 0.5, 0.3333, 0.2055], ["C", 0.6667, 0.6667, 0.2055], ["C", 0.8333, 0.0, 0.2055], ["C", 0.6667, 0.1667, 0.2055], ["C", 0.8333, 0.5, 0.2055], ["C", 0.0, 0.8333, 0.2055], ["C", 0.0, 0.3333, 0.2055], ["H", 0.1667, 0.6667, 0.226], ["H", 0.3333, 0.0, 0.226], ["H", 0.1667, 0.1667, 0.226], ["H", 0.3333, 0.5, 0.226], ["H", 0.5, 0.8333, 0.226], ["H", 0.5, 0.3333, 0.226], ["H", 0.6667, 0.6667, 0.226], ["H", 0.8333, 0.0, 0.226], ["H", 0.6667, 0.1667, 0.226], ["H", 0.8333, 0.5, 0.226], ["H", 0.0, 0.8333, 0.226], ["H", 0.0, 0.3333, 0.226], ["O", 0.6441, 0.6573, 0.6801], ["Sr", 0.7664, 0.8336, 0.8868], ["Sr", 0.3205, 0.5499, 0.8807], ["Sr", 0.687, 0.8905, 0.6964], ["Sr", 0.9206, 0.3109, 0.8849], ["O", 0.6693, 0.8222, 0.5593], ["Sr", 0.2321, 0.741, 0.6987], ["O", 0.4603, 0.8321, 0.6789], ["O", 0.9271, 0.2597, 0.8076], ["Sr", 0.9371, 0.0853, 0.9401], ["O", 0.9645, 0.0661, 0.8565], ["Sr", 0.1206, 0.5051, 0.9405], ["O", 0.8425, 0.7041, 0.5578], ["O", 0.4051, 0.1497, 0.9104], ["Sr", 0.5655, 0.6689, 0.8276], ["O", 0.1613, 0.327, 0.9669], ["O", 0.1845, 0.9009, 0.6726], ["Sr", 0.2336, 0.2413, 0.5851], ["Sr", 0.2489, 0.7578, 0.8356], ["O", 0.9891, 0.1367, 0.6087], ["Sr", 0.8869, 0.2858, 0.5855], ["O", 0.8677, 0.2382, 0.6653], ["Sr", 0.7497, 0.0587, 0.8347], ["Sr", 0.1318, 0.8831, 0.7724], ["O", 0.4024, 0.6304, 0.6159], ["O", 0.4997, 0.8256, 0.8532], ["O", 0.7013, 0.8417, 0.9672], ["O", 0.2836, 0.2604, 0.6745], ["Lu", 0.9739, 0.4601, 0.6562], ["Sr", 0.4975, 0.018, 0.8814], ["O", 0.8313, 0.183, 0.9671], ["O", 0.866, 0.5071, 0.9075], ["O", 0.0481, 0.0143, 0.5567], ["O", 0.1438, 0.3441, 0.5583], ["O", 0.6593, 0.1069, 0.6177], ["O", 0.99, 0.5604, 0.9702], ["O", 0.003, 0.8675, 0.9097], ["O", 0.4811, 0.9846, 0.9665], ["O", 0.6529, 0.4818, 0.6207], ["O", 0.5366, 0.1846, 0.6883], ["Sr", 0.4522, 0.0123, 0.6516], ["Sr", 0.1668, 0.0842, 0.8837], ["O", 0.3511, 0.4477, 0.843], ["Sr", 0.6503, 0.4458, 0.8786], ["O", 0.7242, 0.8647, 0.6151], ["Sr", 0.6396, 0.1847, 0.9395], ["Sr", 0.5144, 0.7855, 0.9379], ["Sr", 0.9409, 0.7724, 0.6957], ["O", 0.75, 0.8863, 0.8049], ["Sr", 0.3961, 0.5947, 0.6604], ["Sr", 0.058, 0.2359, 0.6905], ["O", 0.8489, 0.114, 0.7242], ["Sr", 0.2014, 0.9139, 0.5771], ["Lu", 0.876, 0.9282, 0.583], ["O", 0.4608, 0.4603, 0.5584], ["Sr", 0.3006, 0.0956, 0.7034], ["O", 0.5649, 0.6042, 0.9087], ["Sr", 0.7964, 0.7301, 0.6415], ["Sr", 0.1375, 0.2523, 0.823], ["O", 0.9796, 0.8347, 0.6058], ["Sr", 0.2026, 0.5403, 0.589], ["Sr", 0.9522, 0.8618, 0.8271], ["Lu", 0.0618, 0.7093, 0.8907], ["O", 0.3415, 0.7031, 0.5582], ["Sr", 0.5349, 0.8819, 0.59], ["O", 0.4843, 0.0109, 0.559], ["O", 0.3407, 0.1562, 0.5576], ["O", 0.3204, 0.661, 0.9681], ["O", 0.7028, 0.0276, 0.9102], ["O", 0.1507, 0.5043, 0.6796], ["Sr", 0.8882, 0.0756, 0.7737], ["O", 0.0546, 0.7105, 0.8061], ["O", 0.9004, 0.9728, 0.6665], ["Sr", 0.7651, 0.2704, 0.7053], ["O", 0.1427, 0.3295, 0.9085], ["O", 0.6795, 0.3693, 0.9686], ["O", 0.0806, 0.5533, 0.8621], ["O", 0.8168, 0.1108, 0.5568], ["Sr", 0.5411, 0.224, 0.5922], ["Sr", 0.5786, 0.6107, 0.5915], ["O", 0.86, 0.5289, 0.68], ["O", 0.1283, 0.8558, 0.7277], ["O", 0.3197, 0.0666, 0.6128], ["O", 0.7041, 0.3505, 0.5591], ["O", 0.7072, 0.2531, 0.8592], ["O", 0.5219, 0.521, 0.9679], ["O", 0.0116, 0.5243, 0.5588], ["O", 0.184, 0.889, 0.8629], ["O", 0.0263, 0.975, 0.9688], ["Lu", 0.8207, 0.0693, 0.6359], ["O", 0.0891, 0.0577, 0.7914], ["Sr", 0.362, 0.3487, 0.9371], ["Sr", 0.2392, 0.9496, 0.9422], ["Sr", 0.872, 0.575, 0.591], ["O", 0.2398, 0.738, 0.9132], ["Sr", 0.576, 0.4053, 0.6665], ["Sr", 0.9059, 0.4596, 0.8243], ["Sr", 0.1349, 0.0386, 0.6411], ["Sr", 0.7738, 0.6011, 0.9443], ["O", 0.7571, 0.6647, 0.8531], ["O", 0.3423, 0.1688, 0.9681], ["O", 0.0033, 0.4927, 0.6171]]}, "structure_after_r2scan": {"lattice_angstrom": [[9.228, 5.328, 0.0], [-9.228, 5.328, 0.0], [0.0, 0.0, 52.089]], "sites_fractional": [["Si", 0.9979, 0.4986, 0.5271], ["Si", 0.1645, 0.8305, 0.5164], ["Si", 0.0099, 0.0067, 0.5259], ["Si", 0.1604, 0.3349, 0.5273], ["Si", 0.3379, 0.675, 0.5271], ["Si", 0.3373, 0.1666, 0.5265], ["Si", 0.4879, 0.4894, 0.5274], ["Si", 0.6708, 0.8293, 0.5275], ["Si", 0.5022, 0.0009, 0.5275], ["Si", 0.6707, 0.337, 0.5275], ["Si", 0.8305, 0.6661, 0.527], ["Si", 0.8237, 0.1562, 0.5264], ["C", 0.1665, 0.6642, 0.5137], ["C", 0.3333, 0.9979, 0.5136], ["C", 0.1724, 0.1729, 0.5144], ["C", 0.3284, 0.5022, 0.5149], ["C", 0.5061, 0.8367, 0.5149], ["C", 0.5014, 0.3316, 0.5143], ["C", 0.6614, 0.6598, 0.5151], ["C", 0.8369, 0.9961, 0.5143], ["C", 0.6639, 0.1672, 0.5142], ["C", 0.8354, 0.5032, 0.5145], ["C", 0.9981, 0.8335, 0.5136], ["C", 0.9933, 0.3296, 0.5147], ["Si", 0.1665, 0.6647, 0.4769], ["Si", 0.3348, 0.0009, 0.4769], ["Si", 0.1679, 0.1691, 0.4782], ["Si", 0.3328, 0.5006, 0.4785], ["Si", 0.5023, 0.8341, 0.4785], ["Si", 0.5005, 0.3335, 0.4783], ["Si", 0.6648, 0.6643, 0.4786], ["Si", 0.834, 0.9994, 0.4782], ["Si", 0.6661, 0.1668, 0.4783], ["Si", 0.8329, 0.4998, 0.4783], ["Si", 0.9982, 0.8331, 0.4768], ["Si", 0.998, 0.3322, 0.4784], ["C", 0.1667, 0.5, 0.4658], ["C", 0.3333, 0.8333, 0.4658], ["C", 0.1667, 1.0, 0.4658], ["C", 0.3333, 0.3333, 0.4658], ["C", 0.5, 0.6667, 0.4658], ["C", 0.5, 0.1667, 0.4658], ["C", 0.6667, 0.5, 0.4658], ["C", 0.8333, 0.8333, 0.4658], ["C", 0.6667, 1.0, 0.4658], ["C", 0.8333, 0.3333, 0.4658], ["C", 0.0, 0.6667, 0.4658], ["C", 0.0, 0.1667, 0.4658], ["Si", 0.1667, 0.5, 0.4294], ["Si", 0.3333, 0.8333, 0.4294], ["Si", 0.1667, 1.0, 0.4294], ["Si", 0.3333, 0.3333, 0.4294], ["Si", 0.5, 0.6667, 0.4294], ["Si", 0.5, 0.1667, 0.4294], ["Si", 0.6667, 0.5, 0.4294], ["Si", 0.8333, 0.8333, 0.4294], ["Si", 0.6667, 1.0, 0.4294], ["Si", 0.8333, 0.3333, 0.4294], ["Si", 0.0, 0.6667, 0.4294], ["Si", 0.0, 0.1667, 0.4294], ["C", 0.1667, 0.6667, 0.4173], ["C", 0.3333, 0.0, 0.4173], ["C", 0.1667, 0.1667, 0.4173], ["C", 0.3333, 0.5, 0.4173], ["C", 0.5, 0.8333, 0.4173], ["C", 0.5, 0.3333, 0.4173], ["C", 0.6667, 0.6667, 0.4173], ["C", 0.8333, 0.0, 0.4173], ["C", 0.6667, 0.1667, 0.4173], ["C", 0.8333, 0.5, 0.4173], ["C", 0.0, 0.8333, 0.4173], ["C", 0.0, 0.3333, 0.4173], ["Si", 0.1667, 0.6667, 0.3811], ["Si", 0.3333, 0.0, 0.3811], ["Si", 0.1667, 0.1667, 0.3811], ["Si", 0.3333, 0.5, 0.3811], ["Si", 0.5, 0.8333, 0.3811], ["Si", 0.5, 0.3333, 0.3811], ["Si", 0.6667, 0.6667, 0.3811], ["Si", 0.8333, 0.0, 0.3811], ["Si", 0.6667, 0.1667, 0.3811], ["Si", 0.8333, 0.5, 0.3811], ["Si", 0.0, 0.8333, 0.3811], ["Si", 0.0, 0.3333, 0.3811], ["C", 1.0, 0.5, 0.3691], ["C", 0.1667, 0.8333, 0.3691], ["C", 0.0, 0.0, 0.3691], ["C", 0.1667, 0.3333, 0.3691], ["C", 0.3333, 0.6667, 0.3691], ["C", 0.3333, 0.1667, 0.3691], ["C", 0.5, 0.5, 0.3691], ["C", 0.6667, 0.8333, 0.3691], ["C", 0.5, 1.0, 0.3691], ["C", 0.6667, 0.3333, 0.3691], ["C", 0.8333, 0.6667, 0.3691], ["C", 0.8333, 0.1667, 0.3691], ["Si", 1.0, 0.5, 0.3328], ["Si", 0.1667, 0.8333, 0.3328], ["Si", 0.0, 0.0, 0.3328], ["Si", 0.1667, 0.3333, 0.3328], ["Si", 0.3333, 0.6667, 0.3328], ["Si", 0.3333, 0.1667, 0.3328], ["Si", 0.5, 0.5, 0.3328], ["Si", 0.6667, 0.8333, 0.3328], ["Si", 0.5, 1.0, 0.3328], ["Si", 0.6667, 0.3333, 0.3328], ["Si", 0.8333, 0.6667, 0.3328], ["Si", 0.8333, 0.1667, 0.3328], ["C", 0.1667, 0.6667, 0.3206], ["C", 0.3333, 0.0, 0.3206], ["C", 0.1667, 0.1667, 0.3206], ["C", 0.3333, 0.5, 0.3206], ["C", 0.5, 0.8333, 0.3206], ["C", 0.5, 0.3333, 0.3206], ["C", 0.6667, 0.6667, 0.3206], ["C", 0.8333, 0.0, 0.3206], ["C", 0.6667, 0.1667, 0.3206], ["C", 0.8333, 0.5, 0.3206], ["C", 0.0, 0.8333, 0.3206], ["C", 0.0, 0.3333, 0.3206], ["H", 0.1667, 0.6667, 0.3001], ["H", 0.3333, 0.0, 0.3001], ["H", 0.1667, 0.1667, 0.3001], ["H", 0.3333, 0.5, 0.3001], ["H", 0.5, 0.8333, 0.3001], ["H", 0.5, 0.3333, 0.3001], ["H", 0.6667, 0.6667, 0.3001], ["H", 0.8333, 0.0, 0.3001], ["H", 0.6667, 0.1667, 0.3001], ["H", 0.8333, 0.5, 0.3001], ["H", 0.0, 0.8333, 0.3001], ["H", 0.0, 0.3333, 0.3001], ["Si", 0.9965, 0.5111, 0.9991], ["Si", 0.1679, 0.8316, 0.0085], ["Si", 0.0066, 0.9989, 0.9987], ["Si", 0.167, 0.3319, 0.9982], ["Si", 0.331, 0.6625, 0.9988], ["Si", 0.3336, 0.1686, 0.999], ["Si", 0.4994, 0.5009, 0.9978], ["Si", 0.6749, 0.8392, 0.998], ["Si", 0.4972, 0.9933, 0.998], ["Si", 0.6615, 0.3328, 0.9985], ["Si", 0.8304, 0.6641, 0.0084], ["Si", 0.8349, 0.1727, 0.9974], ["C", 0.1674, 0.6659, 0.013], ["C", 0.334, 0.0005, 0.012], ["C", 0.1671, 0.1659, 0.0118], ["C", 0.3333, 0.4988, 0.0114], ["C", 0.5015, 0.8307, 0.0107], ["C", 0.4989, 0.3348, 0.0115], ["C", 0.6661, 0.6688, 0.0118], ["C", 0.8396, 0.0052, 0.0106], ["C", 0.6638, 0.165, 0.0104], ["C", 0.8283, 0.4968, 0.0131], ["C", 0.9995, 0.8313, 0.0135], ["C", 0.0007, 0.3404, 0.0101], ["Si", 0.1674, 0.6653, 0.0492], ["Si", 0.3347, 0.0009, 0.0489], ["Si", 0.1666, 0.1677, 0.0477], ["Si", 0.3335, 0.4991, 0.0474], ["Si", 0.5012, 0.8332, 0.0473], ["Si", 0.4989, 0.3336, 0.0475], ["Si", 0.6651, 0.6664, 0.0487], ["Si", 0.8348, 0.0024, 0.0472], ["Si", 0.6659, 0.1657, 0.0471], ["Si", 0.8317, 0.4976, 0.0493], ["Si", 0.9998, 0.8339, 0.0502], ["Si", 0.0002, 0.3346, 0.047], ["C", 0.1667, 0.5, 0.0603], ["C", 0.3333, 0.8333, 0.0603], ["C", 0.1667, 1.0, 0.0603], ["C", 0.3333, 0.3333, 0.0603], ["C", 0.5, 0.6667, 0.0603], ["C", 0.5, 0.1667, 0.0603], ["C", 0.6667, 0.5, 0.0603], ["C", 0.8333, 0.8333, 0.0603], ["C", 0.6667, 1.0, 0.0603], ["C", 0.8333, 0.3333, 0.0603], ["C", 0.0, 0.6667, 0.0603], ["C", 0.0, 0.1667, 0.0603], ["Si", 0.1667, 0.5, 0.0967], ["Si", 0.3333, 0.8333, 0.0967], ["Si", 0.1667, 1.0, 0.0967], ["Si", 0.3333, 0.3333, 0.0967], ["Si", 0.5, 0.6667, 0.0967], ["Si", 0.5, 0.1667, 0.0967], ["Si", 0.6667, 0.5, 0.0967], ["Si", 0.8333, 0.8333, 0.0967], ["Si", 0.6667, 1.0, 0.0967], ["Si", 0.8333, 0.3333, 0.0967], ["Si", 0.0, 0.6667, 0.0967], ["Si", 0.0, 0.1667, 0.0967], ["C", 0.1667, 0.6667, 0.1088], ["C", 0.3333, 0.0, 0.1088], ["C", 0.1667, 0.1667, 0.1088], ["C", 0.3333, 0.5, 0.1088], ["C", 0.5, 0.8333, 0.1088], ["C", 0.5, 0.3333, 0.1088], ["C", 0.6667, 0.6667, 0.1088], ["C", 0.8333, 0.0, 0.1088], ["C", 0.6667, 0.1667, 0.1088], ["C", 0.8333, 0.5, 0.1088], ["C", 0.0, 0.8333, 0.1088], ["C", 0.0, 0.3333, 0.1088], ["Si", 0.1667, 0.6667, 0.145], ["Si", 0.3333, 0.0, 0.145], ["Si", 0.1667, 0.1667, 0.145], ["Si", 0.3333, 0.5, 0.145], ["Si", 0.5, 0.8333, 0.145], ["Si", 0.5, 0.3333, 0.145], ["Si", 0.6667, 0.6667, 0.145], ["Si", 0.8333, 0.0, 0.145], ["Si", 0.6667, 0.1667, 0.145], ["Si", 0.8333, 0.5, 0.145], ["Si", 0.0, 0.8333, 0.145], ["Si", 0.0, 0.3333, 0.145], ["C", 1.0, 0.5, 0.157], ["C", 0.1667, 0.8333, 0.157], ["C", 0.0, 0.0, 0.157], ["C", 0.1667, 0.3333, 0.157], ["C", 0.3333, 0.6667, 0.157], ["C", 0.3333, 0.1667, 0.157], ["C", 0.5, 0.5, 0.157], ["C", 0.6667, 0.8333, 0.157], ["C", 0.5, 1.0, 0.157], ["C", 0.6667, 0.3333, 0.157], ["C", 0.8333, 0.6667, 0.157], ["C", 0.8333, 0.1667, 0.157], ["Si", 1.0, 0.5, 0.1934], ["Si", 0.1667, 0.8333, 0.1934], ["Si", 0.0, 0.0, 0.1934], ["Si", 0.1667, 0.3333, 0.1934], ["Si", 0.3333, 0.6667, 0.1934], ["Si", 0.3333, 0.1667, 0.1934], ["Si", 0.5, 0.5, 0.1934], ["Si", 0.6667, 0.8333, 0.1934], ["Si", 0.5, 1.0, 0.1934], ["Si", 0.6667, 0.3333, 0.1934], ["Si", 0.8333, 0.6667, 0.1934], ["Si", 0.8333, 0.1667, 0.1934], ["C", 0.1667, 0.6667, 0.2055], ["C", 0.3333, 0.0, 0.2055], ["C", 0.1667, 0.1667, 0.2055], ["C", 0.3333, 0.5, 0.2055], ["C", 0.5, 0.8333, 0.2055], ["C", 0.5, 0.3333, 0.2055], ["C", 0.6667, 0.6667, 0.2055], ["C", 0.8333, 0.0, 0.2055], ["C", 0.6667, 0.1667, 0.2055], ["C", 0.8333, 0.5, 0.2055], ["C", 0.0, 0.8333, 0.2055], ["C", 0.0, 0.3333, 0.2055], ["H", 0.1667, 0.6667, 0.226], ["H", 0.3333, 0.0, 0.226], ["H", 0.1667, 0.1667, 0.226], ["H", 0.3333, 0.5, 0.226], ["H", 0.5, 0.8333, 0.226], ["H", 0.5, 0.3333, 0.226], ["H", 0.6667, 0.6667, 0.226], ["H", 0.8333, 0.0, 0.226], ["H", 0.6667, 0.1667, 0.226], ["H", 0.8333, 0.5, 0.226], ["H", 0.0, 0.8333, 0.226], ["H", 0.0, 0.3333, 0.226], ["O", 0.6484, 0.6086, 0.6794], ["Sr", 0.7171, 0.7761, 0.8847], ["Sr", 0.2915, 0.5032, 0.8815], ["Sr", 0.6952, 0.8413, 0.6964], ["Sr", 0.8924, 0.258, 0.8852], ["O", 0.6804, 0.8171, 0.5589], ["Sr", 0.2421, 0.6932, 0.6994], ["O", 0.469, 0.7857, 0.6792], ["O", 0.8894, 0.2036, 0.8063], ["Sr", 0.8958, 0.0364, 0.9405], ["O", 0.9332, 0.0078, 0.856], ["Sr", 0.0962, 0.4617, 0.9419], ["O", 0.8448, 0.6905, 0.5582], ["O", 0.3675, 0.0927, 0.911], ["Sr", 0.5321, 0.622, 0.8259], ["O", 0.1674, 0.3215, 0.9674], ["O", 0.1866, 0.8442, 0.6722], ["Sr", 0.238, 0.2291, 0.5843], ["Sr", 0.2151, 0.6711, 0.835], ["O", 0.0014, 0.0961, 0.6102], ["Sr", 0.9143, 0.2476, 0.5888], ["O", 0.8764, 0.1937, 0.6654], ["Sr", 0.714, 0.0078, 0.8349], ["Sr", 0.1144, 0.8357, 0.7732], ["O", 0.4012, 0.6028, 0.615], ["O", 0.4895, 0.7808, 0.8545], ["O", 0.6944, 0.8411, 0.9674], ["O", 0.2856, 0.2047, 0.6735], ["Lu", 0.9794, 0.416, 0.6564], ["Sr", 0.4346, 0.9287, 0.8848], ["O", 0.8351, 0.1809, 0.9662], ["O", 0.8428, 0.4449, 0.9096], ["O", 0.0423, 0.011, 0.5569], ["O", 0.14, 0.3302, 0.5587], ["O", 0.6797, 0.0753, 0.6178], ["O", 0.9888, 0.5584, 0.9697], ["O", 0.959, 0.7908, 0.9097], ["O", 0.4737, 0.9757, 0.9672], ["O", 0.6431, 0.4431, 0.6205], ["O", 0.5385, 0.1336, 0.6874], ["Sr", 0.4616, 0.9624, 0.6506], ["Sr", 0.1253, 0.0117, 0.8856], ["O", 0.2819, 0.4492, 0.836], ["Sr", 0.6376, 0.3987, 0.879], ["O", 0.7297, 0.8209, 0.6151], ["Sr", 0.632, 0.1622, 0.9392], ["Sr", 0.4979, 0.7299, 0.9392], ["Sr", 0.9497, 0.7232, 0.6956], ["O", 0.7176, 0.836, 0.8038], ["Sr", 0.4037, 0.5542, 0.659], ["Sr", 0.0633, 0.1867, 0.6901], ["O", 0.8482, 0.0632, 0.7235], ["Sr", 0.2215, 0.8932, 0.5743], ["Lu", 0.884, 0.8805, 0.5834], ["O", 0.4494, 0.4549, 0.5576], ["Sr", 0.3026, 0.0415, 0.7025], ["O", 0.5218, 0.5475, 0.9057], ["Sr", 0.8043, 0.6836, 0.6415], ["Sr", 0.0992, 0.2055, 0.8228], ["O", 0.9919, 0.7951, 0.6057], ["Sr", 0.2042, 0.5349, 0.588], ["Sr", 0.9192, 0.8072, 0.8265], ["Lu", 0.0418, 0.6521, 0.891], ["O", 0.3364, 0.7029, 0.5578], ["Sr", 0.5457, 0.868, 0.588], ["O", 0.4835, 0.9994, 0.5584], ["O", 0.3416, 0.1445, 0.5573], ["O", 0.3032, 0.6511, 0.9684], ["O", 0.6726, 0.9745, 0.9108], ["O", 0.1604, 0.4608, 0.6791], ["Sr", 0.8629, 0.0242, 0.7732], ["O", 0.0299, 0.6601, 0.806], ["O", 0.9091, 0.9238, 0.6669], ["Sr", 0.7666, 0.2209, 0.7046], ["O", 0.1145, 0.2822, 0.9082], ["O", 0.672, 0.3522, 0.9678], ["O", 0.0318, 0.495, 0.8625], ["O", 0.7905, 0.1188, 0.5562], ["Sr", 0.5541, 0.1938, 0.5914], ["Sr", 0.5789, 0.5826, 0.5915], ["O", 0.8595, 0.4758, 0.6805], ["O", 0.1344, 0.811, 0.7282], ["O", 0.3394, 0.0124, 0.6128], ["O", 0.6873, 0.3534, 0.5584], ["O", 0.6935, 0.2212, 0.8567], ["O", 0.5133, 0.5178, 0.967], ["O", 0.0134, 0.5123, 0.5581], ["O", 0.1695, 0.8291, 0.8646], ["O", 0.0223, 0.9653, 0.969], ["Lu", 0.8292, 0.0221, 0.6365], ["O", 0.0614, 0.0054, 0.7916], ["Sr", 0.3483, 0.3215, 0.937], ["Sr", 0.2365, 0.9274, 0.9464], ["Sr", 0.8662, 0.5364, 0.589], ["O", 0.2321, 0.6812, 0.9098], ["Sr", 0.5753, 0.356, 0.6661], ["Sr", 0.8671, 0.4026, 0.8245], ["Sr", 0.1469, 0.9901, 0.6398], ["Sr", 0.7932, 0.5773, 0.9436], ["O", 0.7163, 0.6058, 0.8512], ["O", 0.3374, 0.1556, 0.9685], ["O", 0.9978, 0.4569, 0.6174]]}, "definitions": "The barrier for holes is the channel's valence edge less the insulator's, and that for electrons is the insulator's conduction edge less the channel's. By our own rule, the glass's valence edge passes over one filled level for every 20 anions, which in oxides usually puts it 0.2 to 0.7 eV under the highest, and with nitrogen can put it further. Its conduction edge passes over up to as many empty levels that are spread over fewer than ten atoms.", "run_times": ["r²SCAN and HSE06 on the channel's crystal (8 atoms): 8 s on 16 vCPUs (Intel Xeon).", "melt, quench and vibrations of the glass with PET-MAD, 6 runs (90 atoms): 527 to 1,215 s each on 4 vCPUs (Intel Xeon).", "r²SCAN relaxation of the glass in the DFT code, 6 runs (90 atoms): 305 to 1,094 s each on 16 vCPUs (Intel Xeon).", "levels of the glass in the DFT code, once with HSE06 and twice with dielectric-dependent PBE0, 6 runs (90 atoms): 444 to 927 s each on 16 vCPUs (Intel Xeon).", "melt and quench of the insulator on the channel with PET-MAD, 10 runs (270 atoms): 503 to 1,944 s each on 16 vCPUs (AMD EPYC, Intel Xeon).", "r²SCAN relaxation of the stack in the DFT code, 10 runs (366 atoms): 303 to 903 s each on 16 vCPUs (Intel Xeon)."]}